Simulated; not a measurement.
{"formula": "Sr2Cu(AsO4)2", "space_group": "C2/m", "property": "relaxed structure and formation energy", "method": {"name": "r²SCAN", "program": "dft", "known_error": "On oxides and halides in our tests, it missed measured formation enthalpies by 0.07 eV per atom and volumes by 1% on average. Its competing phases and elements may have used any of our builds. Put on one zero, their energies agreed within 0.13 meV per atom in nine of ten, but about one magnetic run in fifty ended in another state."}, "notes": ["A learned potential took the relaxation's first steps, and DFT finished it. No distortion of lower symmetry was looked for, except any that an order of spins or orbitals brings, so the crystal may be unstable against one.", "The hull is built from a list of measured and predicted phases of these elements, in the same method. Most of those were relaxed by a learned potential and then loosely by DFT, which in a few left the potential's cell as it was.", "In our tests the cohesive energies of 22 transition metals missed by 0.4 eV per atom on average, and a compound carries its elements' errors in proportion.", "A label such as O1 counts that element's sites, in the structure's order.", "Our list of phases has no other structure of this formula, so none was compared.", "Its gap is called direct or indirect in the zone of the magnetic cell, which is twice as large as the crystal's primitive cell and folds its bands.", "r²SCAN can choose the wrong magnetic order, or give one to a crystal that really has none."], "caution": "Some of these results are doubtful; see the notes after them.", "structure": {"cell": {"a": 11.817, "b": 5.251, "c": 6.806, "beta": 108.71}, "sites": [["Sr", "4i", 0.3316, 0, 0.2761], ["Cu", "2a", 0, 0, 0], ["As", "4i", 0.3555, 0, 0.7871], ["O", "4i", 0.214, 0, 0.627], ["O", "4i", 0.4518, 0, 0.6553], ["O", "8j", 0.1294, 0.2437, 0.0506]], "relaxed_in": "r²SCAN", "before_relaxation": {"source": "a calculated one, made by putting other elements into a structure from the Materials Project or the Crystallography Open Database and relaxing it with the learned potential PET-OMat", "space_group": "C2/m", "cell": {"a": 11.996, "b": 5.301, "c": 6.975, "beta": 109.25}, "sites": [["Sr", "4i", 0.3349, 0, 0.2713], ["Cu", "2a", 0, 0, 0], ["As", "4i", 0.3535, 0, 0.784], ["O", "4i", 0.2096, 0, 0.6311], ["O", "4i", 0.4484, 0, 0.6498], ["O", "8j", 0.1295, 0.2427, 0.0514]]}}, "values": {"formation_energy_eV_per_atom": -2.039, "energy_above_hull_meV_per_atom": 8, "cohesive_energy_eV_per_atom": 4.8, "band_gap_eV": 1.87, "gap_is_direct": false, "least_direct_gap_eV": 1.95, "density_g_per_cm3": 4.29, "volume_Å3_per_atom": 15.38, "magnetic_order": "antiferromagnetic", "kind_of_order_is_decided_in_this_method": true, "net_moment_μB_per_formula_unit": 0.0, "dimensions_of_bonding": 3, "is_polar": false, "nearest_neighbours_Å": {"As–O": 1.66, "Cu–O": 1.94, "Sr–O": 2.45}, "neighbours": {"Sr": "9 O at 2.45 to 3.12 Å", "Cu": "4 O at 1.94 Å [CuO₄ square, angles 83 to 97°]", "As": "4 O (1 at 1.66, 1 at 1.68 and 2 at 1.71 Å) [AsO₄ tetrahedron, angles 104 to 114°]", "O1": "1 As at 1.68 Å and 3 Sr (2 at 2.80 and 1 at 3.12 Å)", "O2": "1 As at 1.66 Å and 2 Sr at 2.45 and 2.51 Å", "O3": "1 As at 1.71 Å, 1 Cu at 1.94 Å (As–O–Cu 123°) and 2 Sr at 2.71 and 2.76 Å"}, "shortest_distances_of_other_pairs_Å": {"Sr–As": 3.37, "Sr–Cu": 3.76}, "lowest_mixture_of_other_formulas": [{"formula": "Sr3(AsO4)2", "space_group": "R-3m", "share_of_atoms": 0.5, "formation_energy_eV_per_atom": -2.519, "structure_is_from": "the Materials Project"}, {"formula": "SrAs2O6", "space_group": "P6_3/mcm", "share_of_atoms": 0.346, "formation_energy_eV_per_atom": -1.934, "structure_is_from": "the Materials Project"}, {"formula": "CuO", "space_group": "C2/c", "share_of_atoms": 0.154, "formation_energy_eV_per_atom": -0.771, "structure_is_from": "the Materials Project"}], "energy_above_that_mixture_meV_per_atom": 8}, "notes_on_the_results": {"notes": ["Through its 9 O, Sr shares edges with 5 Sr, 1 Cu and 4 As, and corners with 2 Sr, 2 Cu and 1 As. Through its 4 O, Cu shares edges with 2 Sr, and corners with 4 Sr and 4 As. Through its 4 O, As shares edges with 4 Sr, and corners with 1 Sr and 2 Cu.", "The formation energy is relative to fcc Sr (ferromagnetic in r²SCAN, unlike the real metal; the moments lower that metal by about 8 meV per Sr atom), fcc Cu, black As (not its usual form) and O₂ molecules.", "Without a U, the gap in r²SCAN of a compound with moments on an open d shell can be several times too narrow."]}, "run_times": {"relaxation_and_ground_state": ["The learned potential PET-MAD, first guess at the structure, which DFT may not use (13 atoms): 12 s on 4 vCPUs (Intel Xeon).", "r²SCAN single point, 7 runs (13 atoms): from 5 s (48 k-points, light settings) to 30 s (245 k-points, spin-polarised) on 4 vCPUs, summing to 1.8 min.", "r²SCAN single point, 7 runs (spin-polarised): from 7 s (26 atoms, 25 k-points, light settings) to 35 s (26 atoms, 120 k-points) on 16 vCPUs (AMD EPYC), summing to 1.7 min.", "r²SCAN relaxation (13 atoms, 50 k-points, spin-polarised, 5 steps): 18 s on 4 vCPUs (Intel Xeon).", "r²SCAN single point with band energies, 2 runs (26 atoms, 120 k-points, spin-polarised): 43 s (bands at 37 k-points) and 64 s (bands at 78 k-points) on 16 vCPUs (AMD EPYC).", "Together these used 65 vCPU-minutes."]}}